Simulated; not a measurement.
{"formula": "Bi4GeSe7", "space_group": "P-3m1", "property": "point defect", "of": {"defect": "Bi vacancy", "site": ["Bi", "2d", "1/3", "2/3", 0.1542]}, "method": {"name": "HSE06 supercell at one k-point, with the atoms held where r²SCAN+rVV10 left them after a search in PBEsol, and corrected for its size", "program": "VASP 6.6.1, with our DFT code for the band gap and the permittivities, and pydefect 0.10.1 for the correction", "known_error": "This sort of defect wasn't checked systematically, but donors' levels deeper than 0.1 eV were 0.3 eV from measured ones on average, and anion vacancies' 0.5 eV."}, "notes": ["The remaining notes are on the crystal's structure and ground state.", "The ground state's two gaps alone don't show whether spin–orbit coupling has inverted the bands.", "Without spin–orbit coupling, the gap in r²SCAN+rVV10 of a compound of Pb, Bi or Po can be far wider than the real one, as it is in PbTe and Bi₂Te₃.", "With spin–orbit coupling a gap in r²SCAN+rVV10 is usually too narrow, unless the bands are inverted, so it needn't be nearer the real one than the gap without."], "caution": "Some of these results are doubtful; see the notes after them.", "values": {"host_band_gap_eV": 0.86, "stable_charges": null, "transition_levels": [{"charges": "+3/+1", "above_valence_band_eV": null, "below_conduction_band_eV": null}, {"charges": "+1/-3", "above_valence_band_eV": 0.3, "below_conduction_band_eV": 0.56}]}, "structure": {"cell": {"a": 4.114, "c": 22.826}, "sites": [["Bi", "2d", "1/3", "2/3", 0.1542], ["Bi", "2d", "1/3", "2/3", 0.4147], ["Ge", "1a", 0, 0, 0], ["Se", "1b", 0, 0, 0.5], ["Se", "2c", 0, 0, 0.2228], ["Se", "2d", "1/3", "2/3", 0.654], ["Se", "2d", "1/3", "2/3", 0.9321]], "relaxed_in": "r²SCAN+rVV10", "starting_structure": "a calculated one from the Alexandria database"}, "ground_state": {"method": "r²SCAN+rVV10", "program": "our DFT code", "energy_above_hull_meV_per_atom": 16, "magnetic_order": "none"}, "notes_on_the_results": {"notes": ["By its imaginary polar vibration the perfect crystal would distort at 0 K, and these numbers are for the undistorted form.", "Charges from +3 to −3 were calculated, in a supercell of 84 atoms whose images lie 10.9 Å apart. There, at one mean-value k-point, away from Γ, VASP relaxed 43 defect structures with PBEsol, and then, with r²SCAN+rVV10, the best at each charge that the defect held. A relaxation stops, often at its first step in the second functional, once it is predicted to gain under 4 meV more in the first or 8 meV in the second, and that gain is counted. One that runs out of steps may have up to 50 meV left. The size correction (after Kumagai and Oba) uses a static permittivity taken as 17 to over 200 by axis. In our DFT code's perturbation theory with r²SCAN a polar vibration is imaginary, at 26i cm⁻¹, so the crystal has no static permittivity of its own, and that vibration is taken as real and very soft. Of two sites it is on the one that is lowest at a charge of −3, by 0.48 eV in PBEsol. Its other charges were started only there, and on another site its levels may differ.", "VASP then ran HSE06 on six of the defect's structures and on the perfect cell, with the atoms held. Those are the states that were stable in r²SCAN or might become so, and the hybrid hasn't tested any other charge. The valence-band top is the perfect cell's highest level, moved by r²SCAN's step from its k-point to the true top, and the gap of 0.9 eV is HSE06's by our DFT code. These values leave out spin–orbit coupling, which narrows the ground state's gap by 0.54 eV.", "A carrier is widely spread in the hybrid. In so small a cell its exchange with itself and the size correction then make its level too deep, so that isn't settled.", "As the Fermi level rises through the gap, the defect's charge seems to go from +3 to +1, then −3. (+3/+1) isn't settled, and came out 0.16 eV above the valence-band top and 0.69 eV below the conduction-band bottom. It takes more than one electron at once, but there the charge +2 lies 0.04 eV higher, so near that a negative U isn't shown. (+1/−3) lies 0.30 eV above the valence-band top and 0.56 eV below the conduction-band bottom. It takes more than one electron at once (negative U), and there the charge 0 lies 0.55 eV higher by a hydrogen-like estimate, −1 lies 0.59 eV higher by a hydrogen-like estimate and −2 lies 0.29 eV higher by a hydrogen-like estimate.", "Counting from the valence-band top, the study from r²SCAN+rVV10's energies, in the same gap, has (+1/−3) at 0.15 eV.", "At a charge of −3, its 6 nearest Se (at first 2.85 to 3.08 Å away) move by under 0.05 Å on average. At a charge of +1, one Se atom nearby moves 2.6 Å, into the empty site, and then has 2 Se at 2.39 Å. At a charge of +3, one Se atom nearby moves 3.3 Å, into the empty site, and then has 3 Se at 2.39 to 2.66 Å.", "At a charge of +3 a carrier has a wide orbital, which in so small a cell gains up to 0.06 eV too much by exchange with itself, so it may be bound that much less.", "At a charge of −1 or above, the vacancy's holes can bond the anions around it in many ways. So further starting structures brought those anions together, or moved one towards the empty site. The most promising new structures, if any, were also relaxed in r²SCAN+rVV10, and count where it finds them clearly lower. A still lower one isn't ruled out. That near the valence-band top, and at so high a charge, (+3/+1) may not lie in the gap at all, given the error of the correction for the cell's size.", "At a charge of +3 it has in effect become Se on Bi's site beside a vacancy of Se. No barrier to that change was calculated, so a plain vacancy may persist, with other levels. Only the nearest neighbours are listed, so longer bonds may be left out."]}, "run_times": {"this_property": ["Our DFT code, r²SCAN single point, 2 runs (12 atoms): 12 s (144 k-points) and 13 s (36 k-points) on 4 vCPUs (Intel Xeon).", "Our DFT code, r²SCAN single point with band energies (12 atoms, 144 k-points, bands at 71 k-points): 10 s on 16 vCPUs (AMD EPYC).", "Our DFT code, r²SCAN single point with band energies, 2 runs (12 atoms): 10 s (144 k-points, bands at 8 k-points) and 17 s (98 k-points, bands at 4 k-points) on 4 vCPUs (AMD EPYC).", "Our DFT code, HSE06 single point with band energies (12 atoms, 98 k-points, bands at 6 k-points): 4.0 min on 16 vCPUs (AMD EPYC).", "Our DFT code, r²SCAN DFPT Γ-point phonons, permittivity and Born charges with their ground state (12 atoms, 144 k-points, further k-points of its own for the field's response): 3.1 min on 16 vCPUs (AMD EPYC).", "Our DFT code, r²SCAN DFPT Γ-point phonons with their ground state (12 atoms, 450 k-points): 2.8 min on 16 vCPUs (AMD EPYC).", "pydefect, finite-size charge corrections, 55 runs: 3 to 19 s each on 4 vCPUs, summing to 4.3 min.", "Its runs, timed or not, include those on the perfect crystal, and the semilocal search for the defect's structures."]}}